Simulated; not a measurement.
{"formula": "Y3Pd7Ga4", "space_group": "C2/m", "property": "optical response and colour of a metal", "method": {"name": "r²SCAN", "program": "dft", "known_error": "In our tests on 21 metals, its reflectance near 633 nm missed the measured one by 4 percentage points in the median, but by 19 to 28 in copper, TiN and AuAl₂, and in an earlier test by 38 in VN."}, "notes": ["The spectrum is that of independent particles, without local fields or spin–orbit coupling. The free electrons' damping isn't calculated, but taken as 0.1 eV. The transitions between bands are smeared by 0.1 eV, and their lifetimes, which would smooth peaks and dips, are left out.", "A reflectance is a flat surface's at normal incidence, and the colour is that of its mirror reflection in daylight. They and ε are means over polarisations. The film is free-standing and has that mean ε, and the sunlight is AM1.5G. The sphere is far smaller than the wavelength, and a value for a range is a mean over photon energy.", "The lowest plasmon is taken as the first energy at which ε₁ rises through zero with an ε₂ under 2, or under 5 if that zero is sharp. The strongest peak of energy loss can lie far higher. Over 8 eV ε₁ often grazes zero, so the plasmon can be many eV wide, and another zero could have counted. Its energy hasn't been tested against measurement."], "values": {"unscreened_plasma_energy_of_free_electrons_eV": 3.24, "least_unscreened_plasma_energy_over_polarisations_eV": 2.7, "polarisation_of_plasmon_and_onset": "in the direction in which the crystal conducts best", "lowest_plasmon_eV": 12.75, "interband_onset_eV": null, "reflectance_percent": {"450 nm": 51, "550 nm": 55, "633 nm": 57, "650 nm": 58}, "permittivity_at_633_nm": {"ε1": -4.1, "ε2": 18}, "interband_ε2": {"0.5 eV": 86, "0.75 eV": 59, "1 eV": 37, "1.25 eV": 29, "1.5 eV": 25, "2 eV": 18, "3 eV": 12, "5 eV": 5.7}, "plasmonic_quality_−ε1/ε2_at_633_nm": 0.23, "colour_CIELAB": {"L*": 79, "a*": 1, "b*": 4, "C*": 4}, "sunlight_absorbed_by_an_opaque_piece_percent": 40, "daylight_through_a_10_nm_film_percent": 27, "width_of_hyperbolic_range_eV": 0.0, "absorption_of_a_small_sphere_in_water_um2_per_um3": {"400 to 700 nm": 18, "700 to 1350 nm": 5.3}, "mean_interband_ε2_from_800_to_2500_nm": 44}, "structure": {"cell": {"a": 15.52, "b": 4.085, "c": 9.575, "beta": 125.17}, "sites": [["Y", "2a", 0, 0, 0], ["Y", "4i", 0.3271, 0, 0.3332], ["Pd", "2c", 0, 0, 0.5], ["Pd", "4i", 0.1633, 0, 0.4253], ["Pd", "4i", 0.3087, 0, 0.9616], ["Pd", "4i", 0.4943, 0, 0.7143], ["Ga", "4i", 0.1135, 0, 0.8356], ["Ga", "4i", 0.3372, 0, 0.729]], "relaxed_in": "r²SCAN", "starting_structure": "a calculated one from the Alexandria database"}, "ground_state": {"method": "r²SCAN", "program": "dft", "energy_above_hull_meV_per_atom": 5, "magnetic_order": "none"}, "notes_on_the_results": {"notes": ["The free electrons' plasma energy is 3.24 eV (3.9 along b, 2.9 at 15° from c and 2.7 at 21° from a). The plasmon is given for light polarised in the direction in which the crystal conducts best. That polarisation's ε₁ first rises through zero at 6.77 eV, but with an ε₂ of 3.6 that is too damped to count as a plasmon. With such a loss a zero counts only if its width is under a fifth of its energy, and this one's width is 4.99 eV. The lowest zero that is sharp, or has little loss, is the plasmon at 12.75 eV.", "For light polarised in the direction in which the crystal conducts best, the ε₂ of the transitions between bands is already over 1 at 0.3 eV, the lowest energy that is looked at, so no onset is given. A clear window, in which it stays under 1 just above the plasmon, is looked for only where the plasmon lies under 5 eV.", "At 633 nm, depending on the polarisation, the reflectance runs from 55 to 60%, a contrast of 4 points by the unrounded values.", "The absorption of a small sphere of it in water has no strong, clear peak between 0.5 and 5 eV, but rises to 77 μm² per μm³ by 5 eV. The sphere's plasmon needs ε₁ near −3.5 and a small ε₂.", "From 6.61 eV to 7.28 eV, ε₁ is negative for one polarisation and positive for another, and that is the widest of several such stretches. But to count as hyperbolic it has to be larger in size than ε₂ in both, and no such range is 0.05 eV wide. Within that stretch it comes nearest at 6.92 eV, where ε is −0.27 + 4.2i nearly perpendicular to the ab plane and 0.19 + 3.7i along b."]}, "run_times": {"this_property": ["r²SCAN single point with independent-particle optics (14 atoms, 288 k-points, 230 bands, k·p interpolation between the k-points): 3.1 min on 16 vCPUs (Intel Xeon)."]}}